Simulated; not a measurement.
{"formula": "Cu2PdSi", "space_group": "Cmcm", "property": "electric field gradients and quadrupole couplings", "method": {"name": "r²SCAN", "program": "our DFT code", "known_error": "In our tests on 74 crystals, 83 quadrupole couplings of various elements lay typically 10% from the measured ones, and within 25% four times in five, though small ones can be far off."}, "notes": ["The gradients are for atoms at rest. Vzz is the tensor's principal value of largest size. A coupling is the size of eQVzz/h, for the isotope's tabulated quadrupole moment Q (Stone, IAEA, INDC(NDS)-0833, 2021).", "The gradient at Pd is what is left of large parts that cancel. In our repeats of gradients over 0.3 × 10²¹ V/m² that passed our other checks, our DFT code's and VASP's sizes differed by over a quarter at 3 of 36 sites of Pd and 12 of 55 of Pt."], "caution": "Some of these results are doubtful; see the notes after them.", "structure": {"cell": {"a": 2.96, "b": 8.924, "c": 7.711}, "sites": [["Cu", "8f", 0, 0.1369, 0.03], ["Pd", "4c", 0, 0.4606, 0.25], ["Si", "4c", 0, 0.7398, 0.25]], "relaxed_in": "r²SCAN", "starting_structure": "a calculated one from the Alexandria database"}, "values": {"sites": {"Cu": {"Vzz_1e21_V_per_m2": 1.55, "asymmetry": 0.69, "Vzz_axis": "at 52° to its shortest bond (to Si)", "isotope": "63Cu", "quadrupole_coupling_size_MHz": 8.23, "highest_NQR_line_MHz": 4.43}, "Pd": {"Vzz_1e21_V_per_m2": -3.65, "asymmetry": 0.86, "isotope": "105Pd", "quadrupole_coupling_size_MHz": 58.3, "highest_NQR_line_MHz": 15.8}, "Si": {"Vzz_1e21_V_per_m2": 3.27, "asymmetry": 0.46}}}, "ground_state": {"method": "r²SCAN", "program": "our DFT code", "energy_above_hull_meV_per_atom": 74, "magnetic_order": "none"}, "notes_on_the_results": {"notes": ["By Löwdin's projections, Cu's d orbitals hold 9.74 electrons, and dxy + dx²−y² − (dxz + dyz)/2 − dz² is +0.04, with z along the axis of Vzz. These counts move charge from anions to cations, so they compare only between sites with like neighbours, and to about 0.03 electron. A positive imbalance makes Vzz more positive, but uneven p orbitals, which aren't counted, often outweigh it.", "At Pd and Si, a coarser mesh of k-points may change the gradient by up to a quarter, or by 0.04 × 10²¹ V/m² where it is small.", "Where the asymmetry is near 1, Vzz's sign and axis say little."]}, "run_times": {"this_property": ["Our DFT code, r²SCAN single point with electric field gradients, 2 runs (8 atoms): 13 s (1,800 k-points) and 24 s (4,116 k-points) on 16 vCPUs (AMD EPYC).", "Our DFT code, r²SCAN single point (8 atoms, 864 k-points): 38 s on 4 vCPUs (AMD EPYC).", "Together these used 12 vCPU-minutes."]}}